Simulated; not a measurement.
{"formula": "Ba3CuRu2O9", "space_group": "C2/m", "property": "relaxed structure and formation energy", "method": {"name": "r²SCAN+U (U = 3 eV on Cu)", "program": "dft", "known_error": "On oxides, oxysalts and halides of mono- and divalent Cu in our tests, each left out of the fit of its elements' energies, it missed measured formation enthalpies by 0.02 eV per atom on average. Its competing phases and elements may have used any of our builds. Put on one zero, their energies agreed within 0.13 meV per atom in nine of ten, but about one magnetic run in fifty ended in another state."}, "notes": ["A learned potential took the relaxation's first steps, and DFT finished it. No distortion of lower symmetry was looked for, except any that an order of spins or orbitals brings, so the crystal may be unstable against one.", "The hull is built from a list of measured and predicted phases of these elements, in the same method. Most of those were relaxed by a learned potential and then loosely by DFT, which in a few left the potential's cell as it was.", "The energies of the metals with a U, and of O₂, F₂ and Cl₂, each have a shift that is fitted to measured formation enthalpies.", "A label such as Ba1 counts that element's sites, in the structure's order.", "The formation energy is relative to bcc Ba, Cu's fitted energy, hcp Ru and O₂'s fitted energy.", "Its gap is called direct or indirect in the zone of the magnetic cell, which is twice as large as the crystal's primitive cell and folds its bands.", "The calculation leaves out spin–orbit coupling, which is strong on Ru, and can change or remove the moments, and with them the order and any gap.", "r²SCAN+U can choose the wrong magnetic order, or give one to a crystal that really has none.", "Where Cu is beyond divalent, the gap and the moments can be false: r²SCAN with a U gave both to LaCuO₃, whose films are paramagnetic metals (Wang et al., arXiv:2504.07369, 2025).", "With a U, an order of the d orbitals can distort a crystal far more than it really does."], "caution": "Some of these results are doubtful; see the notes after them.", "structure": {"cell": {"a": 10.049, "b": 5.594, "c": 7, "beta": 93.11}, "sites": [["Ba", "2a", 0, 0, 0], ["Ba", "4i", 0.3322, 0, 0.6627], ["Cu", "2c", 0, 0, 0.5], ["Ru", "4i", 0.3373, 0, 0.1684], ["O", "2b", 0, 0.5, 0], ["O", "4e", 0.25, 0.25, 0], ["O", "4i", 0.1873, 0, 0.3175], ["O", "8j", 0.079, 0.2535, 0.6738]], "relaxed_in": "r²SCAN+U (U = 3 eV on Cu)", "before_relaxation": {"source": "a calculated one from the Alexandria database", "space_group": "P-3m1", "cell": {"a": 5.785, "c": 7.106}, "sites": [["Ba", "1a", 0, 0, 0], ["Ba", "2d", "1/3", "2/3", 0.3313], ["Cu", "1b", 0, 0, 0.5], ["Ru", "2d", "1/3", "2/3", 0.8253], ["O", "3e", 0.5, 0, 0], ["O", "6i", 0.1727, 0.8273, 0.6793]]}}, "values": {"formation_energy_eV_per_atom": -2.072, "energy_above_hull_meV_per_atom": 14, "band_gap_eV": 0.59, "gap_is_direct": false, "least_direct_gap_eV": 0.68, "density_g_per_cm3": 6.94, "volume_Å3_per_atom": 13.1, "magnetic_order": "antiferromagnetic", "kind_of_order_is_decided_in_this_method": true, "net_moment_μB_per_formula_unit": 0.0, "dimensions_of_bonding": 3, "is_polar": false, "nearest_neighbours_Å": {"Ru–O": 1.88, "Cu–O": 2.0, "Ba–O": 2.75}, "neighbours": {"Ba1 and Ba2": "12 O at 2.75 to 2.92 Å [BaO₁₂ cuboctahedron]", "Cu": "6 O (4 at 2.00 and 2 at 2.33 Å) [CuO₆ octahedron, uneven bonds]", "Ru": "6 O at 1.88 to 2.07 Å [RuO₆ octahedron, uneven bonds]", "O1 and O2": "2 Ru at 2.00 to 2.07 Å (180° apart) and 4 Ba at 2.80 to 2.90 Å", "O3": "1 Ru at 1.88 Å, 1 Cu at 2.33 Å (Ru–O–Cu 180°) and 4 Ba (1 at 2.75, 2 at 2.81 and 1 at 2.83 Å)", "O4": "1 Ru at 1.93 Å, 1 Cu at 2.00 Å (Ru–O–Cu 177°) and 4 Ba (2 at 2.84, 1 at 2.91 and 1 at 2.92 Å)"}, "shortest_distances_of_other_pairs_Å": {"Ba–Ru": 3.46, "Ba–Cu": 3.47, "Ba–Ba": 3.92, "Cu–Ru": 3.93}, "lowest_mixture_of_other_formulas": [{"formula": "Ba5Ru3O12", "space_group": "Pnma", "share_of_atoms": 0.444, "formation_energy_eV_per_atom": -2.309, "structure_is_by_analogy": true}, {"formula": "Ba4Ru3O12", "space_group": "R-3m", "share_of_atoms": 0.422, "formation_energy_eV_per_atom": -2.157, "structure_is_from": "our own calculations"}, {"formula": "CuO", "space_group": "C2/c", "share_of_atoms": 0.133, "formation_energy_eV_per_atom": -0.813, "structure_is_from": "the Materials Project"}], "energy_above_that_mixture_meV_per_atom": -27}, "notes_on_the_results": {"notes": ["The crystal's relaxation began in space group P-3m1 with 15 atoms in the primitive cell, and didn't keep that symmetry.", "Through its 12 O, Ba1 shares faces with 6 Ba, 2 Cu and 6 Ru, and corners with 12 Ba. Through its 12 O, Ba2 shares faces with 6 Ba, 3 Cu and 5 Ru, and corners with 12 Ba. Through its 6 O, Cu shares faces with 8 Ba, and corners with 6 Ru. Through its 6 O, Ru shares faces with 8 Ba, and corners with 3 Cu and 3 Ru (Ru–O–Ru 180°).", "The crystal lies 14 meV per atom above another structure of this formula, one from the Materials Project in space group P2_1/m. That structure has a formation energy of −2.086 eV per atom and 13.7 Å³ per atom, and is listed with 30 atoms in its primitive cell. On its own mesh of k-points, that structure's gap is 1.3 eV in r²SCAN+U (a full calculation may find another magnetic order, and a gap that differs by about 1 eV).", "Occupations of the d shells' natural orbitals, out of 1 for each spin, with U = 3 eV on Cu: Cu, majority 1.00 × 3, 0.98 × 2 and minority 0.99 × 3, 0.98, 0.31.", "The electrons with a U may settle in several states, and this is the lowest that a search found in this cell. The orbitals with a U have less symmetry than the starting structure, and the atoms were free to follow.", "The crystal has moments on Ru, which has no U, and in our tests on such compounds the gap in r²SCAN+U was typically a third of HSE06's."]}, "run_times": {"relaxation_and_ground_state": ["The learned potential PET-MAD, first guess at the structure, which DFT may not use (15 atoms): 9 s on 4 vCPUs (AMD EPYC).", "r²SCAN+U single point (15 atoms, 4×4×4 k-mesh, spin-polarised): 42 s on 4 vCPUs (AMD EPYC).", "r²SCAN+U search for the lowest filling of the orbitals, 3 runs (spin-polarised, light settings): from 17 s (30 atoms, 9 k-points) to 6.8 min (15 atoms, 18 k-points) on 4 vCPUs (AMD EPYC), summing to 9.1 min.", "r²SCAN+U single point, 13 runs: from 14 s (15 atoms, 90 k-points, light settings) to 44 s (15 atoms, 4×4×4 k-mesh, spin-polarised) on 4 vCPUs (AMD EPYC), summing to 6.2 min.", "r²SCAN+U single point, 18 runs (spin-polarised): from 10 s (15 atoms, 100 k-points, light settings) to 33 s (15 atoms, 240 k-points) on 16 vCPUs (AMD EPYC), summing to 5.5 min.", "r²SCAN+U relaxation, 4 runs (spin-polarised): from 25 s (15 atoms, 90 k-points, 6 steps) to 40 s (15 atoms, 240 k-points, 6 steps) on 16 vCPUs (AMD EPYC), summing to 2.1 min.", "r²SCAN+U single point with band energies, 2 runs (30 atoms, 120 k-points, spin-polarised): 56 s (bands at 66 k-points) and 69 s (bands at 103 k-points) on 16 vCPUs (AMD EPYC).", "Together these used 3.7 vCPU-hours."]}}